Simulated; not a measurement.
{"title": "Infrared bands before and after a step. Ligand exchange on a hydrogen-ended face, on Si(100)-(2×1), with one H on each dimer atom: Hf(OMe)₄ monomer binds at Si–H and loses OMe as MeOH", "sort": "ligand exchange on a hydrogen-ended face", "process": "Steps of this sort occur in a precursor's half-cycle of atomic layer deposition. These molecules and this surface are one of many combinations that were calculated for comparison, and need not be a working process.", "equation": "Si–H* + Hf(OMe)₄ → Si–Hf(OMe)₃* + MeOH", "notation": "A star marks what is bound to the surface. OMe is methoxo. Hf(OMe)₄ arrives as a monomer.", "surface": "Si(100)-(2×1), with one H on each dimer atom", "molecules": ["Hf(OMe)₄, tetramethoxohafnium", "MeOH, methanol"], "series": [{"series": "on several surfaces: Hf(OMe)₄ monomer binds at X–H and loses OMe as MeOH", "what_changes": "the surface", "here": "Si(100)-(2×1), with one H on each dimer atom"}, {"series": "on Si(100)-(2×1), with one H on each dimer atom: M(OMe)₄ binds at Si–H and loses OMe as MeOH", "what_changes": "the central atom M", "here": "Hf (monomer)"}, {"series": "on Si(100)-(2×1), with one H on each dimer atom: HfL₄ binds at Si–H and loses L as HL", "what_changes": "the ligand L", "here": "OMe (monomer)"}], "method": {"structures": "The slab was cut from the bulk crystal, with 7 atomic layers and an H-capped back. The lowest 2 layers and their H are held. The cell has r²SCAN+rVV10's own lattice constants. This is the flat monohydride, whereas a wafer that was last cleaned in HF is rougher and richer in H. A learned potential (or in a few steps a rule) proposed the step's product, and r²SCAN+rVV10 in our DFT code relaxed it and the surface before the step. Lower forms may exist. The periodic cell is 10.87 by 10.87 Å at 90°, with about 10 Å of vacuum along z. For this record each method relaxed all but the 32 held atoms again, in that same cell, by our quasi-Newton optimiser on VASP's forces, to 0.015 eV/Å unless a doubt says otherwise.", "dft": "Plane-wave PAW DFT in VASP 6.6.1, with a cutoff of 520 eV, a 2×2 mesh of k-points shifted from Γ by 0.5 and 0.5 of a step, Gaussian smearing of 0.01 eV, a dipole correction, and no spin unless a note says so. A value is r²SCAN+rVV10's unless it names another method.", "vibrations": "Each method's force constants are from central differences of its forces, at ±0.03 Å, or ±0.015 Å for an H on C, N, O, F or another H. Only the atoms whose positions are listed move: the added and the reacting groups, some other groups whose bond to H the step stretches, shortens or turns, and some of the atoms that hold them. The others are held in place, and atoms that a translation of the slab relates share their constants.", "bands": "A band gathers nearby modes with one assignment, and gives their summed intensity and their mean wavenumber, weighted by the intensities of r²SCAN+rVV10's modes. Another method's modes, and those with every moving H replaced by D, are matched by overlap, and left out where that is poor. Modes under 300 cm⁻¹ aren't given, nor the slab's own, nor most that are dark because like groups move out of phase. A band's coupling is the kinetic energy that the held neighbours would have as free masses, as a share of its own. It's stated from 4%, where the band is less sure, and the band is left out from 8%, or from 30% for a ligand's own motion. Some that are given still lie among the slab's own phonons, and would mix with them.", "assignments": "Our code makes the assignments, by each bond's share of the potential energy and the bends' kinetic energies. Shares are rough for bends, and for bonds in a ring or a bridge, so a name with a share under half is unsure too. “On” lists a group's bonded neighbours, and a dash says nothing of a bond's order. Symmetric and antisymmetric compare a bridge's bonds to like atoms, and otherwise the like bonds of the atom that is named first. A force constant is the Cartesian one between the bond's two atoms, along the bond, and not a valence one.", "intensities": "An intensity is the usual double-harmonic one, per mole of cells, for only the named directions of the field. The normal one is from the slope of the whole cell's dipole, so it includes the slab's screening, and is that for a field in the vacuum. That slope is found from the forces in fields of ±0.1 V/Å. The in-plane one sums both directions, from PBEsol's Born charges by perturbation theory, with no dipole correction. These are rough on so few k-points, and what their sum misses zero by is taken off the slab's own heavy atoms. ", "anharmonicity": "“With anharmonicity” is an estimate for stretches of H, which takes each bond as a Morse oscillator whose exponent is from DFT's forces at ±0.06 Å, with one exponent for all of a carbon's H. It's rough for hydrogen-bonded groups."}, "known_errors": ["Against 31 measured bands of groups on semiconductors, r²SCAN+rVV10's wavenumbers (with anharmonicity for stretches of H, and otherwise harmonic) are a median 0.6% off, or 12 cm⁻¹, with 12 too high. 30 are within 6%, and the worst is 7% off. Of 23 differences of 20 cm⁻¹ or more between like bands, 23 have the right sign, and their median error is 30%. That passed our marks, which were a median of 2.5%, nine in ten within 6%, four signs in five, and differences to 50%.", "Intensities weren't checked on surfaces. In 21 measured bands of 8 small gases, r²SCAN+rVV10's are a median 18% off, and lie between 0.7 and 1.6 times the measured ones, which are themselves unsure by 10 to 20%.", "On 10 structures, letting one more shell of atoms move moved the bands above 1200 cm⁻¹ by a median of under 0.1% (at most 0.9%), and moved or split the lower ones by a median 0.7% (at most 7.4%). The former's intensities of over 10 km/mol changed by a median of under 1% (at most 87%).", "On 10 structures, a cutoff of 800 eV with finer grids (or on a metal a finer k-mesh and semicore shells) moved the bands above 1200 cm⁻¹ by a median 0.4% (at most 0.9%), and moved or split the lower ones by a median 0.2% (at most 2.1%). The former's intensities of over 10 km/mol changed by a median 3% (at most 25%).", "Wavenumbers are unscaled, and are for this one structure at rest, with its periodic images moving in phase. Overtones, Fermi resonances, line widths, temperature, other conformers and sites, and coupling to groups that are held are all left out."], "before_the_step": {"moving_atoms": "Si₄H₄", "modes_given": "12 of 24", "bands": [{"assignment": "Si–H stretch of SiH on three Si", "at": "Si53 Si54 Si55 Si56", "modes": 4, "harmonic_per_cm": {"r²SCAN+rVV10": 2157, "rev-vdW-DF2": 2082, "PBEsol": 2097}, "range_per_cm": [2152, 2160], "by_field_per_cm": {"normal": 2160, "in_plane": 2154}, "with_anharmonicity_per_cm": 2076, "harmonic_with_D_per_cm": 1551, "bond_Å": {"r²SCAN+rVV10": 1.493, "rev-vdW-DF2": 1.505, "PBEsol": 1.506}, "force_constant_eV_per_Å2": 16.1}, {"assignment": "bend of SiH on three Si", "at": "Si53 Si54 Si55 Si56", "modes": 8, "harmonic_per_cm": {"r²SCAN+rVV10": 620, "rev-vdW-DF2": 594, "PBEsol": 584}, "range_per_cm": [600, 635], "harmonic_with_D_per_cm": 457, "normal_intensity_km_per_mol": {"r²SCAN+rVV10": 0.9, "rev-vdW-DF2": 0.8, "PBEsol": 0.6}}], "agreement": "rev-vdW-DF2's wavenumbers lie a mean 3.8% below r²SCAN+rVV10's. PBEsol's wavenumbers lie a mean 4.3% below r²SCAN+rVV10's.", "positions_Å": "Si53 7.65 5.94 13.69; Si54 10.36 8.66 13.69; Si55 8.66 10.36 13.69; Si56 11.38 13.08 13.69; H77 8.02 5.57 15.09; H78 10.74 8.28 15.09; H79 8.28 10.74 15.09; H80 11.00 13.46 15.09"}, "after_the_step": {"moving_atoms": "HfSi₄C₃H₁₂O₃", "modes_given": "39 of 69", "bands": [{"assignment": "antisymmetric C–H stretch of CH₃ on O", "at": "C87 C92 C97", "modes": 6, "harmonic_per_cm": {"r²SCAN+rVV10": 3057, "rev-vdW-DF2": 2973, "PBEsol": 2982}, "range_per_cm": [3051, 3067], "with_anharmonicity_per_cm": 2923, "harmonic_with_D_per_cm": 2268, "normal_intensity_km_per_mol": {"r²SCAN+rVV10": 60, "rev-vdW-DF2": 54, "PBEsol": 45}, "in_plane_intensity_km_per_mol": {"PBEsol": 110}, "bond_Å": {"r²SCAN+rVV10": 1.095, "rev-vdW-DF2": 1.104, "PBEsol": 1.106}, "force_constant_eV_per_Å2": 29.1}, {"assignment": "symmetric C–H stretch of CH₃ on O", "at": "C87 C92 C97", "modes": 3, "harmonic_per_cm": {"r²SCAN+rVV10": 2982, "rev-vdW-DF2": 2905, "PBEsol": 2908}, "with_anharmonicity_per_cm": 2848, "harmonic_with_D_per_cm": 2134, "normal_intensity_km_per_mol": {"r²SCAN+rVV10": 49, "rev-vdW-DF2": 47, "PBEsol": 45}, "in_plane_intensity_km_per_mol": {"PBEsol": 290}, "bond_Å": {"r²SCAN+rVV10": 1.095, "rev-vdW-DF2": 1.104, "PBEsol": 1.106}, "force_constant_eV_per_Å2": 29.0}, {"assignment": "Si–H stretch of SiH on three Si", "at": "Si53 Si54 Si56", "modes": 3, "harmonic_per_cm": {"r²SCAN+rVV10": 2133, "rev-vdW-DF2": 2057, "PBEsol": 2068}, "range_per_cm": [2124, 2139], "with_anharmonicity_per_cm": 2052, "harmonic_with_D_per_cm": 1534, "bond_Å": {"r²SCAN+rVV10": 1.497, "rev-vdW-DF2": 1.51, "PBEsol": 1.511}, "force_constant_eV_per_Å2": 15.6}, {"assignment": "antisymmetric deformation of CH₃ on O", "at": "C87 C92 C97", "modes": 6, "harmonic_per_cm": {"r²SCAN+rVV10": 1482, "rev-vdW-DF2": 1435, "PBEsol": 1416}, "range_per_cm": [1480, 1486], "harmonic_with_D_per_cm": 1068, "normal_intensity_km_per_mol": {"r²SCAN+rVV10": 12, "rev-vdW-DF2": 11, "PBEsol": 14}, "in_plane_intensity_km_per_mol": {"PBEsol": 29}}, {"assignment": "umbrella of CH₃ on O", "at": "C87 C92 C97", "modes": 3, "harmonic_per_cm": {"r²SCAN+rVV10": 1471, "rev-vdW-DF2": 1427, "PBEsol": 1406}, "harmonic_with_D_per_cm": 1104, "normal_intensity_km_per_mol": {"r²SCAN+rVV10": 1.7, "rev-vdW-DF2": 2.1, "PBEsol": 0.9}, "in_plane_intensity_km_per_mol": {"PBEsol": 18}}, {"assignment": "O–C stretch of CH₃ on O", "at": "C87 C92 C97", "share_percent": 77, "mixed_with": "symmetric Hf–O stretch of O on C and Hf (22%)", "modes": 1, "harmonic_per_cm": {"r²SCAN+rVV10": 1223, "rev-vdW-DF2": 1189, "PBEsol": 1225}, "harmonic_with_D_per_cm": 1219, "normal_intensity_km_per_mol": {"r²SCAN+rVV10": 100, "rev-vdW-DF2": 95, "PBEsol": 97}, "in_plane_intensity_km_per_mol": {"PBEsol": 13}, "bond_Å": {"r²SCAN+rVV10": 1.399, "rev-vdW-DF2": 1.405, "PBEsol": 1.395}, "force_constant_eV_per_Å2": 22.7}, {"assignment": "rock of CH₃ on O", "at": "C87 C92 C97", "share_percent": 74, "mixed_with": "O–C stretch of CH₃ on O (14%)", "modes": 7, "harmonic_per_cm": {"r²SCAN+rVV10": 1177, "rev-vdW-DF2": 1141, "PBEsol": 1144}, "range_per_cm": [1172, 1181], "normal_intensity_km_per_mol": {"r²SCAN+rVV10": 8.3, "rev-vdW-DF2": 6.1, "PBEsol": 2.8}, "in_plane_intensity_km_per_mol": {"PBEsol": 660}}, {"assignment": "O–C stretch of CH₃ on O", "at": "C92 C97", "share_percent": 68, "modes": 1, "harmonic_per_cm": {"r²SCAN+rVV10": 1164, "rev-vdW-DF2": 1130, "PBEsol": 1178}, "harmonic_with_D_per_cm": 1164, "normal_intensity_km_per_mol": {"r²SCAN+rVV10": 1.4, "rev-vdW-DF2": 0.7, "PBEsol": 2.4}, "in_plane_intensity_km_per_mol": {"PBEsol": 770}, "bond_Å": {"r²SCAN+rVV10": 1.399, "rev-vdW-DF2": 1.406, "PBEsol": 1.395}, "force_constant_eV_per_Å2": 22.6}, {"assignment": "bend of SiH on three Si", "at": "Si53 Si54 Si56", "modes": 6, "harmonic_per_cm": {"r²SCAN+rVV10": 623, "rev-vdW-DF2": 597, "PBEsol": 586}, "range_per_cm": [610, 637], "harmonic_with_D_per_cm": 461, "normal_intensity_km_per_mol": {"r²SCAN+rVV10": 1.5, "rev-vdW-DF2": 1.3, "PBEsol": 1.1}}, {"assignment": "antisymmetric Hf–O stretch of O on C and Hf", "at": "O88 O98", "mixed_with": "O–C stretch of CH₃ on O (18%)", "modes": 1, "harmonic_per_cm": {"r²SCAN+rVV10": 506, "rev-vdW-DF2": 493, "PBEsol": 501}, "harmonic_with_D_per_cm": 479, "normal_intensity_km_per_mol": {"r²SCAN+rVV10": 0.1, "rev-vdW-DF2": 0.0, "PBEsol": 0.0}, "bond_Å": {"r²SCAN+rVV10": 1.905, "rev-vdW-DF2": 1.913, "PBEsol": 1.902}, "force_constant_eV_per_Å2": 25.4}, {"assignment": "Hf–O stretch of O on C and Hf", "at": "O88 O93 O98", "share_percent": 78, "mixed_with": "O–C stretch of CH₃ on O (21%)", "modes": 2, "harmonic_per_cm": {"r²SCAN+rVV10": 503, "rev-vdW-DF2": 486, "PBEsol": 496}, "range_per_cm": [497, 505], "harmonic_with_D_per_cm": 474, "bond_Å": {"r²SCAN+rVV10": 1.904, "rev-vdW-DF2": 1.913, "PBEsol": 1.902}, "force_constant_eV_per_Å2": 25.7}], "agreement": "rev-vdW-DF2's wavenumbers lie a mean 3.1% below r²SCAN+rVV10's, and it agrees on the order of 5 of 5 pairs of bands 20 to 200 cm⁻¹ apart. PBEsol's wavenumbers lie a mean 2.4% below r²SCAN+rVV10's, and it agrees on the order of 5 of 5 pairs of bands 20 to 200 cm⁻¹ apart.", "positions_Å": "Si53 7.64 5.96 13.68; Si54 10.33 8.69 13.67; Si55 8.63 10.40 13.75; Si56 11.37 13.08 13.68; H77 8.03 5.61 15.08; H78 10.74 8.28 15.06; H80 11.00 13.45 15.08; Hf81 8.43 10.92 16.41; C87 11.55 10.81 17.45; O88 10.25 10.90 16.96; H89 11.53 10.65 18.54; H90 12.07 9.96 16.99; H91 12.10 11.73 17.23; C92 6.71 8.48 17.81; O93 7.41 9.49 17.14; H94 5.64 8.72 17.84; H95 7.07 8.38 18.84; H96 6.84 7.52 17.30; C97 7.30 13.92 17.14; O98 7.63 12.64 16.68; H99 6.34 13.90 17.67; H100 8.08 14.29 17.81; H101 7.21 14.61 16.29"}, "difference_spectrum": {"about": "r²SCAN+rVV10's harmonic spectrum of the moving groups alone, after the step less before, for a field along the normal, with Gaussian lines 20 cm⁻¹ wide at half height. These are its largest peaks above 950 cm⁻¹ that come from the bands given, each as the km/mol of one line of the same height. A band that only shifts makes a loss beside a gain, though one of the two can be too low or too weak to be listed. Gases aren't included. Nor are any groups that were held, whose intensities can change by as much or more, as an adsorbate screens or turns them.", "peaks": [{"per_cm": 3059, "mostly": "antisymmetric C–H stretch of CH₃ on O"}, {"per_cm": 2984, "gain": 49, "mostly": "symmetric C–H stretch of CH₃ on O"}, {"per_cm": 2161, "mostly": "Si–H stretch of SiH on three Si"}, {"per_cm": 2134, "mostly": "Si–H stretch of SiH on three Si"}, {"per_cm": 1482, "gain": 12, "mostly": "antisymmetric deformation of CH₃ on O"}, {"per_cm": 1223, "gain": 100, "mostly": "O–C stretch of CH₃ on O"}, {"per_cm": 1174, "gain": 8.6, "mostly": "rock of CH₃ on O"}], "held_groups": "By PBEsol's forces in fields of ±0.1 V/Å, and with each bond as a local mode, the held bonds' stretches' summed normal intensity goes from 55 to 44 km/mol for 4 Si–H."}, "run_times": ["r²SCAN+rVV10 relaxation in VASP, after a rough warm-up in PBEsol, 2 runs (80 to 95 atoms): 353 to 905 s each on 32 vCPUs (AMD EPYC).", "r²SCAN+rVV10 force constants and dipole derivatives by finite differences in VASP, after a rough warm-up in PBEsol, 10 runs (80 to 95 atoms): 975 to 6,067 s each on 32 vCPUs (AMD EPYC, Intel Xeon).", "r²SCAN+rVV10 forces in two fields along the normal in VASP, after a rough warm-up in PBEsol, 2 runs (80 to 95 atoms): 317 to 904 s each on 32 vCPUs (AMD EPYC).", "rev-vdW-DF2 relaxation in VASP, after a rough warm-up in PBEsol, 2 runs (80 to 95 atoms): 439 to 2,423 s each on 16 vCPUs (AMD EPYC, Intel Xeon).", "rev-vdW-DF2 force constants and dipole derivatives by finite differences in VASP, after a rough warm-up in PBEsol, 6 runs (80 to 95 atoms): 1,225 to 7,819 s each on 16 vCPUs (AMD EPYC).", "rev-vdW-DF2 forces in two fields along the normal in VASP, after a rough warm-up in PBEsol, 2 runs (80 to 95 atoms): 495 to 817 s each on 16 vCPUs (Intel Xeon).", "PBEsol relaxation in VASP, after a rough warm-up in PBEsol, 2 runs (80 to 95 atoms): 270 to 583 s each on 16 vCPUs (AMD EPYC, Intel Xeon).", "PBEsol force constants and dipole derivatives by finite differences in VASP, after a rough warm-up in PBEsol, 6 runs (80 to 95 atoms): 734 to 5,090 s each on 16 vCPUs (AMD EPYC, Intel Xeon).", "PBEsol Born charges by perturbation theory in VASP, after a rough warm-up in PBEsol, 2 runs (80 to 95 atoms): 1,147 to 1,192 s each on 16 vCPUs (Intel Xeon).", "PBEsol forces in two fields along the normal in VASP, after a rough warm-up in PBEsol, 2 runs (80 to 95 atoms): 228 to 525 s each on 16 vCPUs (AMD EPYC)."]}